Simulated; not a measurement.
{"formula": "FrK4H5", "space_group": "C2/m", "property": "lattice thermal conductivity", "of": {"temperature_K": 600}, "method": {"name": "the phonons' Boltzmann equation with three-phonon, four-phonon and isotope scattering, and wave-like tunnelling between branches, on forces from r²SCAN+rVV10", "program": "The DFT code, phono3py 4.13 and FourPhonon 1.3, with our own scripts for the force constants", "known_error": "In our tests near 300 K, some in PBEsol, crystals that were too anharmonic for this method or had imaginary modes came out at 0.3 to 4 times the measured value."}, "notes": ["The crystal is taken as perfectly ordered, and any mixing of its elements on one kind of site, as in a solid solution, would usually lower the conductivity, and greatly if their masses differ widely.", "An element's sites are numbered in the order in which the structure lists them.", "Fr is taken as one isotope, and the defects that radioactive decay leaves in a real crystal, which lower its conductivity, are left out.", "Wavevectors q are in the reciprocal axes of the conventional cell.", "The vibrations are calculated without spin–orbit coupling, which can shift them with such heavy atoms.", "The remaining notes are on the crystal's structure and ground state.", "Nearly all the compounds of Fr from which the hull is built are copies of like elements' compounds, so a missing competing phase is likelier than usual.", "The gap in r²SCAN+rVV10 is typically 20 to 30% too narrow, by our tests."], "caution": "Some of these results are doubtful; see the notes after them.", "values": {"conductivity_W_per_m_K": null}, "structure": {"cell": {"a": 13.542, "b": 4.083, "c": 10.101, "beta": 119.25}, "sites": [["Fr", "2a", 0, 0, 0], ["K", "4i", 0.199, 0, 0.7916], ["K", "4i", 0.4003, 0, 0.5931], ["H", "2c", 0, 0, 0.5], ["H", "4i", 0.2078, 0, 0.3184], ["H", "4i", 0.3877, 0, 0.1175]], "relaxed_in": "r²SCAN+rVV10", "starting_structure": "a guess, made by putting other elements into another crystal's structure, with its cell estimated from like compounds, by learned potentials and a fit to DFT's volumes"}, "ground_state": {"method": "r²SCAN+rVV10", "program": "dft", "energy_above_hull_meV_per_atom": 20, "magnetic_order": "none"}, "notes_on_the_results": {"notes": ["The conductivity isn't settled, since in displacements as large as thermal motion's at 600 K the cubic forces are 38.8% of the harmonic ones, and we trust force constants of the lattice at rest only up to 30%. The fitted force constants give no imaginary phonon.", "Its phonons' widths are on average 32.9% of their frequencies, counting none as over 100%, where we trust this perturbation theory only up to 8%. The solution itself came to 0.70 W/(m K), as a mean over directions. That and the figures below may be far off, and count as no values. In our tests, crystals that were too anharmonic mostly came out at 0.4 to 0.9 times their measured conductivities, but CuI at 4 times. The force constants were fitted to the forces in 142 randomly displaced supercells, with Born charges found by perturbation theory with r²SCAN.", "By direction, the solution came to 0.65 W/(m K) along a, 0.88 along b and 0.61 along c, and its principal values are 0.56, 0.66 and 0.88. The lowest lies 15° from the normal to a and b.", "The heat capacity is 1.57 MJ/(m³ K). In displacements as large as classical thermal motion's, the cubic forces are 39% of the harmonic ones. The strongest bonds set that figure, which says little of a loosely held atom. Over all the modes, most of which carry little heat, the phonons' widths are on average 32.9% of their frequencies. Four-phonon collisions make 20% of the scattering of those that carry the heat.", "Half of the heat is carried by phonons below 28 cm⁻¹, and nine tenths below 115, in a spectrum that reaches 828 and whose widest gap runs from 139 to 328. Half is carried by free paths of over 4.9 nm, in modes that hold 1.1% of the heat capacity. Half is carried by phonons that are faster than 1.5 km/s, and half by those that live longer than 4.4 ps. These medians follow whichever modes still carry the heat, so more scattering can raise them.", "By frequency, in steps of 50 cm⁻¹ from zero, the shares of the heat are 63, 22, 10, 0, 0, 0, 0 and 0%, with 5% above 400. By branch, counted from the lowest at each wavevector, the first 6 carry 25, 17, 19, 6, 4 and 4%, and the other 24 together 25%.", "These are the 8 modes with the largest shares of the heat on this mesh of 1,050 wavevectors, each with its number of equivalent wavevectors, its frequency, speed and lifetime, and their joint share: branch 1 at q = (1/5, 0, −1/7), ×2, 9 cm⁻¹, 1.6 km/s, 90 ps, 3.6%; branch 1 at q = (0, 1/15, 0), ×2, 9 cm⁻¹, 1.6 km/s, 72 ps, 3.4%; branch 2 at q = (1/5, 1/15, −1/7), ×4, 13 cm⁻¹, 1.5 km/s, 41 ps, 2.8%; branch 2 at q = (0, 0, 1/7), ×2, 10 cm⁻¹, 2.0 km/s, 33 ps, 2.1%; branch 1 at q = (1/5, 1/15, −1/7), ×4, 13 cm⁻¹, 1.5 km/s, 31 ps, 1.9%; branch 3 at q = (1/5, 0, 0), ×2, 17 cm⁻¹, 2.9 km/s, 14 ps, 1.9%; branch 3 at q = (0, 1/15, 0), ×2, 17 cm⁻¹, 2.8 km/s, 14 ps, 1.8%; branch 3 at q = (1/5, 0, −1/7), ×2, 17 cm⁻¹, 2.7 km/s, 16 ps, 1.8%. The modes nearest Γ also stand for the longer waves that the mesh misses, so their shares, and those of the lowest frequencies, depend on the mesh. The four-phonon rates are sampled at random, so the lifetime and share of a mode that is scattered mostly that way can be far off.", "It would be 16% higher without four-phonon scattering, the same with one isotope of each element, and 1% lower by relaxation times, which treat every collision as resisting the flow. Tunnelling between modes gives 47% of it, or 0.33 W/(m K), which is left out of the shares of the heat above. Our own correction for the longest sound waves, which phono3py's mesh samples poorly, gives 7% of the conductivity. In grains of 100 nm, whose walls scatter every phonon, it is 0.64 W/(m K), or 91% as much. That includes 0.33 W/(m K) of tunnelling, which was calculated again with the walls' scattering added to the modes' widths. Of the heat in those grains, tunnelling aside, half is carried below 34 cm⁻¹ and nine tenths below 120, and the lowest three branches carry 55%. With tunnelling, the conductivity within such a grain is 0.59 W/(m K) along a, 0.81 along b and 0.54 along c. Tunnelling isn't calculated again for the mean values without four-phonon scattering and with one isotope of each element, but is held at 0.33 W/(m K).", "By the fitted force constants, the lowest optical mode at Γ is 38 cm⁻¹, moving the atoms mostly along b, with 58% of its kinetic energy on K (42% on K2 and 16% on K1) and 41% on Fr; and the lowest mode of the waves that double the cell, at q = (0, 0, 1/2), is 21 cm⁻¹, moving the atoms mostly along b, with 94% of its kinetic energy on Fr. Under 40 cm⁻¹ the fit can be off by tens of cm⁻¹, and can hide a weak instability. A mode can be low because its atoms are heavy, so these shares needn't show which atom is held most loosely.", "At 600 K its phonons are strongly damped. Heat then also shifts their frequencies, which is left out, and can change the value by a third or more. Hydrogen's zero-point motion is large, and its effect on the force constants is left out. In our test, r²SCAN gave LiH 1.5 times its measured conductivity, and NaH 3 times a pressed pellet's.", "A separate calculation of its harmonic spectrum, by frozen waves, found no imaginary mode at its own wavevectors."]}, "run_times": {"this_property": ["Drawing of randomly displaced supercells: 1 s on 4 vCPUs (Intel Xeon).", "r²SCAN+rVV10 single point, 122 runs: from 22 s (30 atoms, 12 k-points) to 3.4 min (50 atoms, 2×2×2 k-mesh) on 16 vCPUs (Intel Xeon), summing to 1.7 h.", "r²SCAN+rVV10 single point, 24 runs (30 atoms): from 71 s (8 k-points) to 2.3 min (2×2×2 k-mesh) on 4 vCPUs (Intel Xeon), summing to 39 min.", "r²SCAN DFPT permittivity and Born charges with their ground state (10 atoms, 48 k-points, 96-point k-mesh for the field's response in a reduced basis, 160-point k-mesh for the sum of the electric susceptibility): 74 s on 16 vCPUs (Intel Xeon).", "phono3py and FourPhonon, phonon Boltzmann transport with three-phonon scattering and randomly sampled four-phonon processes, after a fit of force constants to given forces (10 atoms, 1,050 three-phonon q-points): 6.1 min on 16 vCPUs (AMD EPYC).", "Together these used 32 vCPU-hours."]}}